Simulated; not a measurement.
{"formula": "K2PtC2", "space_group": "P-3m1", "property": "infrared spectrum", "method": {"name": "r²SCAN, from the harmonic vibrations at Γ and the Born charges", "program": "dft", "known_error": "In our tests of r²SCAN on 200 measured infrared and Raman lines of 41 crystals, half of the frequencies were within 1.6% and nine in ten within 7%, soft ones worst, but no intensity was compared with a measurement."}, "notes": ["By symmetry, the optical modes are 2A1g + 2Eg, seen in Raman spectra alone; and 2A2u + 2Eu, seen in infrared spectra alone.", "Only a few kinds of bond are examined in naming a mode's motion, so it may also stretch others.", "The lines are at their harmonic, transverse frequencies. Stability away from Γ wasn't calculated. Intensities are areas, averaged over directions and for a mole of the formula as it's written. A relative one has the largest as 100, and is null where symmetry forbids the line. Brackets give the direction of the field that is absorbed. Only the main shares of the kinetic energy are given.", "The values leave out spin–orbit coupling.", "The remaining notes are on the crystal's structure and ground state.", "In an intermetallic compound, boride, carbide or silicide of a transition metal, the gap in r²SCAN can be too wide as well as too narrow.", "With spin–orbit coupling a gap in r²SCAN is usually too narrow, so it needn't be nearer the real one than the gap without."], "values": {"infrared_active_lines": 4, "strongest_line_cm-1": 552, "its_intensity_km_per_mol": 198, "total_intensity_km_per_mol": 505, "highest_polar_longitudinal_frequency_cm-1": 558, "lines": [{"frequency_cm-1": 57, "symmetry": "A2u (∥ c)", "relative_intensity": 31, "raman_active": false, "kinetic_energy": "K 74%, Pt 23%"}, {"frequency_cm-1": 102, "symmetry": "A1g", "relative_intensity": null, "raman_active": true, "kinetic_energy": "K 100%"}, {"frequency_cm-1": 125, "symmetry": "Eu (⊥ c)", "relative_intensity": 78, "raman_active": false, "kinetic_energy": "K 72%, Pt 28%"}, {"frequency_cm-1": 131, "symmetry": "Eg", "relative_intensity": null, "raman_active": true, "kinetic_energy": "K 99%"}, {"frequency_cm-1": 348, "symmetry": "Eu (⊥ c)", "relative_intensity": 45, "raman_active": false, "kinetic_energy": "C 92%", "motion": "shifts C₂ groups"}, {"frequency_cm-1": 412, "symmetry": "Eg", "relative_intensity": null, "raman_active": true, "kinetic_energy": "C 99%", "motion": "turns C₂ groups"}, {"frequency_cm-1": 552, "symmetry": "A2u (∥ c)", "relative_intensity": 100, "raman_active": false, "kinetic_energy": "C 89%", "motion": "shifts C₂ groups"}, {"frequency_cm-1": 1844, "symmetry": "A1g", "relative_intensity": null, "raman_active": true, "kinetic_energy": "C 100%", "motion": "stretches C–C"}]}, "structure": {"cell": {"a": 5.131, "c": 5.202}, "sites": [["K", "2d", "1/3", "2/3", 0.2784], ["Pt", "1a", 0, 0, 0], ["C", "2c", 0, 0, 0.3783]], "relaxed_in": "r²SCAN", "starting_structure": "a calculated one from the Materials Project"}, "measured": ["The measured highest Raman-active phonon that isn't an LO mode is 1840 cm⁻¹, by Raman spectroscopy (quoted by Krüger, thesis, 2023).", "A measured frequency includes anharmonicity, which a harmonic one leaves out, and a mode that the measurement doesn't see can lie higher."], "ground_state": {"method": "r²SCAN", "program": "dft", "energy_above_hull_meV_per_atom": 0, "magnetic_order": "none"}, "notes_on_the_results": {"notes": ["The Born charges, as means over directions and each element's atoms, are 1.11 for K, −2.15 for Pt and −0.04 for C. A line's dipole needn't follow from the mean Born charges, since their principal values run from −3.80 to −1.32 for Pt and from −0.52 to 0.93 for C."]}, "run_times": {"this_property": ["r²SCAN DFPT Γ-point phonons, permittivity and Born charges with their ground state (5 atoms, 180 k-points, 360-point k-mesh for the density and further k-points of its own for the field's response): 20 s on 16 vCPUs (AMD EPYC)."]}}